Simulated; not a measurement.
{"material": "amorphous Sn₄₄Si₂₉Zn₁₅In₁₂ oxide", "family": "amorphous oxide semiconductors", "design": {"base": "Sn", "second": "Zn", "second_percent": 15, "third": "In", "third_percent": 12, "fourth": "Si", "fourth_percent": 29}, "nominal_atomic_percent": {"In": 4.3, "O": 64.16, "Si": 10.39, "Sn": 15.77, "Zn": 5.38}, "method": "One cell of this glass, which learned potentials quenched from the melt and DFT then relaxed. One cell's values scatter about the glass's. Springs kept the hot anions from pairing. So fast a quench leaves more disorder than a real glass has, and the composition may really crystallise or unmix. VASP then calculated the cells in r²SCAN+rVV10 at one k-point, without spin. A cell counts as relaxed if no force is over 0.15 eV/Å. A learned potential proposes how the ions follow a strain or a field, and directions in which it slides are pinned. That can leave one cell's modulus a fifth too high. The moduli are Voigt's averages, an upper bound. Neighbours are counted within 1.32 times the cation's usual distance to its three nearest anions, and their means are over the cations. The mean bond length averages each kind of bond's median. The formation energy is from the elements' crystals and molecules, whose runs had their own cutoff and k-meshes, with no correction. The electrons' responses are plain r²SCAN's. ε∞ is from our DFT code, by perturbation theory on a 3×3×3 mesh, with the cells as VASP had relaxed them. The ions' part of κ is VASP's, with Born charges from a finite field at one k-point. The spectrum is VASP's, of independent electrons on a 3×3×3 mesh, with the empty bands raised by HSE06's shift. Tauc's line is fitted where α is 30,000 to 200,000 per cm, and no gap is given where it ends well below the cells' lowest transitions. The index is at 633 nm, from our DFT code's ε∞, with that spectrum's dispersion.", "check_against_measurements": {"summary": "Against measurements on dense films and bulk glasses of oxides and oxynitrides, this method's mean error, and its root-mean-square error in a change, were: density 1% low and 5% (45 cases); Young's modulus 18% low and 21% (29 cases); index 1% high and 3% (34 cases); dielectric constant κ 3% low and 37% (76 cases); Tauc gap 13% low and 23% (31 cases, and 1 with no value). Over amorphous materials of all sorts, they were 1% high and 2% for 50 bond lengths, and 1% high and 13% for 53 coordination numbers. No formation energy or thermal conductivity was compared. Those cases had ε∞ from VASP's finite field at one k-point, so the index and κ with our DFT code's ε∞ haven't been compared with measurements.", "properties": {"density": {"bar": "met", "least_change_taken_as_resolved": "12%"}, "Young's modulus": {"bar": "missed, with an error in a change of 21% (23% among films), against a bar of 11% and 64% for predicting no change", "least_change_taken_as_resolved": "26%"}, "refractive index": {"bar": "missed, with an error in a change of 4.1% among films, against a bar of 3.5% and 19% for predicting no change", "least_change_taken_as_resolved": "7%"}, "dielectric constant κ": {"bar": "missed, with an error in a change of 37% (45% among films), against a bar of 15% and 90% for predicting no change", "least_change_taken_as_resolved": "57%"}, "mean bond length": {"bar": "missed, with an error in a change of 2.7% among films, against a bar of 2% and 22% for predicting no change", "least_change_taken_as_resolved": "4%"}, "mean coordination number": {"bar": "missed, with an error in a change of 13% (15% among films), against a bar of 10% and 69% for predicting no change", "least_change_taken_as_resolved": "17%"}}}, "atoms_in_the_cell": {"In": 4, "O": 66, "Si": 11, "Sn": 16, "Zn": 6}, "density_g_per_cm3": 5.397, "youngs_modulus_gpa": 100.06, "mean_coordination": 5.108, "mean_bond_length_angstrom": 1.964, "formation_energy_ev_per_atom": -2.067, "static_dielectric_constant": 13.612, "refractive_index": 1.966, "bulk_modulus_gpa": 85.662, "shear_modulus_gpa": 38.328, "electronic_dielectric_constant": 3.726, "hse06_gap_between_levels_at_gamma_ev": 2.786, "failures": [], "structure_from_the_learned_potential": {"cubic_cell_side_angstrom": 10.847, "positions_angstrom": {"In": [[4.926, 7.088, 5.953], [2.991, 2.327, 0.983], [0.574, 3.606, 7.847], [8.048, 5.333, 0.692]], "O": [[0.248, 4.102, 3.708], [0.151, 1.806, 6.961], [7.631, 2.813, 5.239], [9.337, 8.637, 10.572], [5.701, 1.688, 6.518], [6.703, 4.01, 7.321], [0.721, 10.447, 5.298], [0.695, 0.645, 2.754], [1.683, 4.722, 6.359], [0.752, 7.597, 5.59], [5.002, 2.987, 3.882], [3.666, 0.646, 5.396], [2.495, 8.991, 3.788], [1.018, 2.783, 1.769], [1.64, 6.411, 10.416], [2.813, 1.353, 9.97], [3.109, 6.447, 4.241], [7.049, 10.022, 0.21], [8.15, 4.695, 3.156], [10.723, 6.041, 7.787], [5.414, 8.507, 2.663], [8.534, 0.342, 7.14], [6.708, 8.17, 5.552], [2.817, 4.835, 8.714], [6.661, 4.388, 10.18], [4.092, 0.322, 7.95], [10.011, 6.062, 1.178], [0.995, 6.831, 2.944], [9.601, 4.071, 6.633], [0.239, 3.427, 9.859], [6.168, 5.612, 4.72], [9.712, 8.868, 7.485], [2.714, 2.47, 7.562], [6.063, 10.052, 7.37], [1.859, 2.291, 4.411], [0.978, 8.614, 9.242], [1.645, 10.424, 7.507], [3.146, 7.524, 1.656], [1.592, 9.892, 0.65], [9.281, 3.553, 0.839], [4.339, 5.977, 10.614], [4.29, 4.885, 6.383], [8.506, 9.882, 4.765], [4.986, 2.592, 9.168], [9.865, 5.89, 5.043], [2.983, 6.976, 7.061], [8.197, 6.442, 6.998], [7.39, 8.601, 8.835], [8.689, 6.069, 9.571], [9.958, 1.929, 3.948], [9.934, 9.287, 2.439], [5.777, 10.555, 4.839], [8.952, 0.762, 1.0], [4.032, 9.149, 6.29], [2.35, 4.307, 0.479], [4.293, 8.626, 10.348], [10.54, 0.436, 9.738], [7.938, 7.305, 3.277], [6.217, 5.762, 1.985], [3.66, 0.776, 2.21], [5.544, 6.819, 8.01], [4.808, 3.213, 0.901], [6.702, 0.366, 2.519], [6.81, 1.807, 0.133], [6.999, 7.428, 0.25], [8.467, 2.64, 8.835]], "Si": [[7.326, 0.554, 1.025], [3.712, 1.72, 8.632], [5.79, 3.024, 10.527], [2.5, 7.511, 3.158], [2.977, 5.374, 7.176], [7.066, 5.893, 3.387], [0.666, 2.299, 3.327], [9.574, 5.732, 6.655], [4.87, 10.797, 6.443], [7.714, 8.708, 10.397], [2.913, 5.387, 10.256]], "Sn": [[1.862, 1.23, 6.105], [6.907, 9.135, 3.769], [10.118, 7.566, 8.973], [0.302, 4.469, 0.811], [7.589, 2.079, 7.188], [7.843, 9.28, 6.856], [5.697, 3.698, 5.565], [1.082, 5.801, 4.73], [2.345, 8.256, 10.665], [9.243, 3.765, 4.551], [4.952, 1.064, 3.655], [7.031, 5.616, 8.467], [9.547, 2.081, 10.338], [2.041, 8.912, 6.129], [10.16, 10.596, 3.918], [5.158, 7.318, 1.063]], "Zn": [[2.241, 10.365, 2.484], [9.897, 7.382, 2.617], [10.4, 10.844, 7.666], [5.295, 8.71, 8.649], [10.383, 10.107, 0.686], [1.568, 10.768, 9.483]]}}, "structure_relaxed_by_dft": {"cubic_cell_side_angstrom": 10.819, "positions_angstrom": {"In": [[4.894, 7.065, 5.942], [2.999, 2.332, 0.994], [0.508, 3.616, 7.836], [8.028, 5.32, 0.699]], "O": [[0.241, 4.089, 3.64], [0.133, 1.817, 6.931], [7.598, 2.786, 5.201], [9.346, 8.61, 10.538], [5.684, 1.686, 6.516], [6.711, 4.013, 7.3], [0.71, 10.411, 5.298], [0.705, 0.614, 2.757], [1.668, 4.682, 6.325], [0.744, 7.563, 5.563], [4.968, 2.996, 3.878], [3.655, 0.651, 5.385], [2.498, 8.963, 3.794], [0.991, 2.723, 1.729], [1.594, 6.391, 10.409], [2.812, 1.365, 9.957], [3.137, 6.428, 4.244], [7.064, 9.99, 0.225], [8.092, 4.672, 3.113], [10.692, 5.991, 7.737], [5.39, 8.523, 2.63], [8.508, 0.332, 7.139], [6.672, 8.14, 5.537], [2.759, 4.81, 8.707], [6.654, 4.39, 10.152], [4.092, 0.315, 7.948], [9.979, 6.059, 1.189], [1.02, 6.795, 2.927], [9.553, 4.068, 6.55], [0.243, 3.442, 9.857], [6.148, 5.587, 4.722], [9.709, 8.833, 7.469], [2.715, 2.469, 7.538], [6.062, 10.03, 7.35], [1.845, 2.299, 4.396], [1.022, 8.574, 9.164], [1.643, 10.419, 7.499], [3.149, 7.508, 1.647], [1.588, 9.847, 0.645], [9.25, 3.543, 0.867], [4.311, 5.983, 10.557], [4.272, 4.859, 6.399], [8.475, 9.849, 4.766], [4.976, 2.607, 9.142], [9.829, 5.893, 4.975], [2.947, 6.95, 7.061], [8.172, 6.454, 6.964], [7.383, 8.571, 8.81], [8.69, 6.045, 9.544], [9.924, 1.914, 3.916], [9.893, 9.246, 2.445], [5.757, 10.527, 4.831], [8.949, 0.769, 1.029], [4.016, 9.126, 6.289], [2.355, 4.314, 0.533], [4.294, 8.634, 10.321], [10.519, 0.443, 9.726], [7.888, 7.282, 3.263], [6.146, 5.754, 1.985], [3.663, 0.77, 2.203], [5.519, 6.812, 7.992], [4.827, 3.199, 0.923], [6.682, 0.396, 2.514], [6.825, 1.8, 0.093], [6.999, 7.398, 0.251], [8.512, 2.66, 8.782]], "Si": [[7.322, 0.563, 1.027], [3.707, 1.723, 8.612], [5.79, 3.024, 10.499], [2.52, 7.487, 3.156], [2.943, 5.342, 7.168], [7.013, 5.874, 3.372], [0.663, 2.272, 3.298], [9.537, 5.731, 6.589], [4.856, 10.764, 6.432], [7.721, 8.678, 10.369], [2.881, 5.372, 10.241]], "Sn": [[1.855, 1.241, 6.092], [6.872, 9.11, 3.769], [10.126, 7.522, 8.949], [0.302, 4.461, 0.854], [7.584, 2.076, 7.162], [7.833, 9.235, 6.839], [5.671, 3.682, 5.567], [1.085, 5.767, 4.703], [2.352, 8.226, 10.622], [9.199, 3.745, 4.492], [4.948, 1.074, 3.65], [7.02, 5.625, 8.444], [9.53, 2.085, 10.33], [2.019, 8.884, 6.142], [10.128, 10.555, 3.915], [5.148, 7.312, 1.042]], "Zn": [[2.257, 10.319, 2.472], [9.864, 7.346, 2.653], [10.371, 10.818, 7.659], [5.27, 8.716, 8.618], [10.364, 10.078, 0.695], [1.575, 10.753, 9.471]]}}, "run_times": ["r²SCAN response to a field in our DFT code, 4 runs (98 to 103 atoms): 23 to 34 s each on one H100."]}